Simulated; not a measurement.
{"formula": "Fe7ZnAl4", "space_group": "P-3m1", "property": "band gap", "method": {"name": "HSE06, without phonons or spin–orbit coupling", "program": "dft", "known_error": "In our tests HSE06 closed several narrow gaps, of up to 0.3 eV, and an optical one of 0.75 eV. A zero can also be false where the real crystal has a lower symmetry."}, "notes": ["The remaining notes are on the crystal's structure and ground state.", "r²SCAN puts the magnetic metals Cr, Fe and Co too low in energy beside many of their compounds, so one that has been made can seem unstable, most of all where that element is among its competing phases.", "r²SCAN can give a metal moments that are too large, or that the real one lacks, and can choose the wrong order."], "values": {"band_gap_eV": 0.0}, "structure": {"cell": {"a": 4.139, "c": 10.144}, "sites": [["Fe", "1a", 0, 0, 0], ["Fe", "2c", 0, 0, 0.2384], ["Fe", "2d", "1/3", "2/3", 0.1825], ["Fe", "2d", "1/3", "2/3", 0.4231], ["Zn", "1b", 0, 0, 0.5], ["Al", "2d", "1/3", "2/3", 0.6678], ["Al", "2d", "1/3", "2/3", 0.9237]], "relaxed_in": "r²SCAN", "starting_structure": "a calculated one from the Alexandria database"}, "ground_state": {"method": "r²SCAN", "program": "dft", "energy_above_hull_meV_per_atom": 59, "band_gap_eV": 0.0, "magnetic_order": "ferromagnetic"}, "notes_on_the_results": {"notes": ["Neither spin has a gap at the Fermi level in HSE06."]}, "run_times": {"this_property": ["HSE06 single point with band energies (12 atoms, 144 k-points, bands at 7 k-points, spin-polarised): 91 s on 16 vCPUs (AMD EPYC).", "HSE06 single point (12 atoms, 144 k-points, spin-polarised): 3.2 min on 16 vCPUs (AMD EPYC).", "Together these used 76 vCPU-minutes."]}}